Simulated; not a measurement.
{"formula": "Ba2ZnZrSe5", "space_group": "Cmc2_1", "property": "orbital make-up of the electronic states", "method": {"name": "r²SCAN+rVV10, with Löwdin's projections of the states", "program": "our DFT code", "known_error": "In our tests on 61 crystals, our DFT code and VASP agreed within 0.05 eV on a centre and 1 point on a share nine times in ten, but another choice of orbitals often changes a share by 10 to 60% of itself, and typically moves a centre by 0.1 eV, or by 0.3 for an early metal's d and 0.7 for a metal's p."}, "notes": ["Our DFT code projects the states on free atoms' orbitals, made orthogonal by Löwdin's method, and our own script averages over energy, so counts and shares are approximate.", "A shell's centre is the mean energy of the middle 80% of its filled states, over all its element's atoms, and its marks are the means around their 10% and 90% points. Its count includes its share of the bonds, so a formally empty shell has one too.", "In our tests against measurement (in arXiv:1505.05245 and arXiv:2007.11150), r²SCAN put the d states of Zn and Cd 1.6 to 3.2 eV too high.", "Energies are from the valence-band top, and states are counted down to −17 eV. A shell may have gaps between its marks, so its centre is a mean and needn't be a level. Weight in a distant band can pull a mark far out, and the centre too.", "The shares of the highest filled and the lowest empty state are means over any states that are degenerate with them. Those within 0.3 eV can differ, since a flatter band nearby can outweigh that state.", "The rest of the states lies in shells that aren't named, such as most elements' outer s, or in no orbital, as between the atoms. Most metals' empty p shells aren't projected on, so their neighbours' counts and shares take in part of that weight.", "The empty d shell of Ba is projected on for the shares, and not for the counts.", "The d shell of Ba is wide enough to take in part of the neighbours' states, so its weight in the filled states can be too high.", "These states are calculated without spin–orbit coupling, which would split Ba 5p and Se 4p."], "caution": "The crystal's structure or ground state is in some doubt; see the notes after the results.", "structure": {"cell": {"a": 4.127, "b": 18.56, "c": 13.041}, "sites": [["Ba", "4a", 0, 0.1136, 0], ["Ba", "4a", 0, 0.1264, 0.3765], ["Zn", "4a", 0, 0.4417, 0.2457], ["Zr", "4a", 0, 0.2073, 0.6737], ["Se", "4a", 0, 0.0594, 0.6427], ["Se", "4a", 0, 0.2891, 0.0371], ["Se", "4a", 0, 0.3056, 0.3153], ["Se", "4a", 0, 0.3476, 0.6851], ["Se", "4a", 0, 0.4995, 0.408]], "relaxed_in": "r²SCAN+rVV10", "starting_structure": "a calculated one from the Alexandria database"}, "values": {"filled_shells": {"Ba 5p": {"electrons_per_atom": 6.0, "centre_eV": -12.32, "lower_mark_eV": -13.1, "upper_mark_eV": -11.3}, "Zn 3d": {"electrons_per_atom": 10.0, "centre_eV": -6.29, "lower_mark_eV": -6.4, "upper_mark_eV": -6.1}, "Zr 4d": {"electrons_per_atom": 2.6, "centre_eV": null, "lower_mark_eV": null, "upper_mark_eV": -1.4}, "Se 4p": {"electrons_per_atom": 5.1, "centre_eV": -1.94, "lower_mark_eV": -3.8, "upper_mark_eV": -0.6}}, "shares_within_0.3_eV_of_the_valence_band_top_percent": {"Se 4p": 90, "Ba 5d": 4, "Zn 3d": 2, "Zr 4d": 2, "the rest": 3}, "shares_within_0.3_eV_of_the_conduction_band_bottom_percent": {"Zr 4d": 70, "Se 4p": 11, "Ba 5d": 10, "the rest": 9}, "shares_of_the_highest_filled_state_percent": {"Se 4p": 91, "Ba 5d": 4, "Zn 3d": 2, "the rest": 2}, "shares_of_the_lowest_empty_state_percent": {"Zr 4d": 67, "Ba 5d": 15, "Se 4p": 8, "the rest": 10}}, "ground_state": {"method": "r²SCAN+rVV10", "program": "our DFT code", "energy_above_hull_meV_per_atom": 24, "magnetic_order": "none"}, "notes_on_the_results": {"notes": ["Part of Zr 4d lies far down, among the s bands, which pull its lower mark down to −8.9 eV, and can pull its centre too, which comes out at −2.92 eV, so neither is given as a value.", "The highest energy at which Ba 5p holds most of the states is −11.94 eV, with no empty range between that and the next filled states.", "The remaining notes are on the crystal's structure and ground state.", "At its size, the gap in r²SCAN+rVV10 is typically 20 to 40% too narrow, by our tests, and can be under half the real one."]}, "run_times": {"this_property": ["Our DFT code, r²SCAN+rVV10 single point with density of states, 2 runs (18 atoms, 147 k-points, 980-point k-mesh for the density of states): 3.4 to 4.2 min each on 16 vCPUs (AMD EPYC).", "Of these, the runs added for the analysis of the shells (methods run: r²SCAN+rVV10) used 55 vCPU-minutes.", "Of these, the runs added for the analysis of the band edges (methods run: r²SCAN+rVV10) used 66 vCPU-minutes.", "A calculation may also rest on runs that weren't added for it."]}}